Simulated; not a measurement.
{"film": "amorphous In–Zn oxide (In:Zn = 5:1)", "defect": "one added H", "series": "Added H atoms in amorphous In–Zn oxide (In:Zn = 5:1), from site to site", "method": "Plane-wave PAW DFT in our DFT code, at the one k-point (¼, ¼, ¼) and at the film's own fixed lattice. r²SCAN found the structures, with the middle of a smooth cutoff at 330 eV in the searches and then at 540 eV. HSE06, DD-PBE0 and HISS are single points at those structures, at 510 eV. DD-PBE0 has 1/ε∞ = 0.244 of exact exchange, by the film's calculated ε∞, and HISS is a double range-separated hybrid. An even number of electrons was relaxed without spin, and then tested for a lower magnetic state in r²SCAN, but in the hybrids only at saddles with a narrow gap. \"HSE06, relaxed\" is no single point, but has each structure converged again in HSE06. At each charge DFT relaxed starting structures about the site, and for a full shell that stayed there a learned potential proposed more. The lowest form at the site was taken, which needn't be the lowest in the cell. Where hops were searched, it then settled, step by step, into any lower minimum that it reaches with its electrons kept, either over less than 0.2 eV or, if that minimum is no hop away, by a way no higher than its lowest hop. Values are for the settled form unless they say otherwise. H was searched throughout one sphere, of radius 3.5 Å about an O, so its forms lie at different places. At +1 it's a hydroxyl. At −1 it was searched as H⁻ on metal, and separately as a hydroxyl beside two electrons that metals trap within 4.2 Å of the H, and a level takes the lower of those in each method unless it says otherwise. That second search mostly began by drawing two metals together as the O between them made way. It had no learned potential, hops or settling, so how fast its form arises is unknown, and charge 0 wasn't started from it. A formation energy has the Fermi level at the conduction edge, counts O from ½O₂ and H from ½H₂ at rest, and has Kumagai and Oba's correction for a charge's images. A level (q/q′) is the Fermi level at which those charges tie. Levels are counted from the same method's conduction edge in the perfect cell, with its atoms at rest, so a negative one is in the gap and a positive one in the band. That edge is at Γ, from a 2×2×2 mesh. Electrons that spread over more than a quarter of the atoms are the band's, and give no value. Atoms' shares and charges, lengths and harmonic wavenumbers are r²SCAN's. A free energy adds the ideal gas and three modes for each atom that comes or goes, and no other change in the film's vibrations or edges. To see whether the glass itself had relaxed, each full shell's form was undone, with any missing O put back in the best of up to 25 holes. A form one hop away wasn't, and may include such a gain. It's the end of one of the lowest few hops, and others may end lower. In, Ga and Zn count as bonded to O within 2.65, 2.35 and 2.5 Å, and to H within 2.45, 2.2 and 2.25. A bond to O is broken or made if it passes that by 0.15 Å on both sides. Coordinates are in Å from the O, the vacant site, the H or the middle of two H.", "film's_making": "The film is modelled by 7 cubic, periodic and stoichiometric cells of 174 atoms, with no surface and no hydrogen of their own. A learned potential cooled each from a melt, at 30 K/ps from 1,900 to 700 K, at no pressure. Most compositions were cooled more slowly, but those like this one then tend to crystallise. 1 more of this film's cells was dropped for beginning to crystallise. r²SCAN relaxed the cells to zero pressure, though a cube keeps a shear stress of about 1 GPa, and aged them: it put a vacancy (neutral, and +2) or a proton at each O, or a hydride beside each metal atom, relaxed, undid that and relaxed again, and kept any form that was over 0.04 eV lower with no O–O or metal–metal bond. A wider search can still find lower ones. A sputtered or ALD film isn't made so, and its structure may differ.", "known_errors": "At 34 sites r²SCAN's search was repeated with twice the effort and another seed. Of their 60 forms, 49 kept their energy within 0.05 eV. Seven came out lower, by up to 0.4 eV (about 30% of r²SCAN's gap), and four higher, by up to 0.75. Forms in five compositions were relaxed again in cells eight times as large, in r²SCAN at the lower cutoff and with no new search. Some bare vacancies then gave their electrons to the band, and fell by 0.4 to 1.5 eV (30% of r²SCAN's gap or more), so the small cell can hold forms that a film wouldn't. They were all three neutral ones whose filled level lay within 0.3 eV of the conduction edge, three of 13 from there to 0.7, and seven of nine at +1 within 0.6, but none of 13 deeper forms. With electrons kept at the defect, 39 levels moved by 0.05 eV (root mean square; 4% of that gap), and 81 formation energies by 0.06, but 20 others, in which more than five atoms move over 0.5 Å, by 0.18 (15%). At the same structures, 16 r²SCAN levels differed in VASP by 0.04 eV, and 40 formation energies by 0.07 (root mean squares; 3 and 5% of the gap). From each method's conduction edge, 29 levels lay on average 0.57 eV higher in r²SCAN than in the RPA with G₀W₀'s edge, and 0.40 higher in HSE06 (19 and 14% of G₀W₀'s gap). DD-PBE0's and HISS's differed from the RPA's by 2 and 5% of it (root mean squares), though their gaps are 17% wider. Those tests were made before the hydroxyl was searched at −1. With about twice the starts its energy stayed within 0.05 eV at 17 of 24 sites, fell at six, by up to 0.3 eV (about 25% of r²SCAN's gap), and rose at one, by 0.4. A site then also starts from the whole cell's other minima, which lowered about one in eight, by a median of 0.3 eV and up to 1.2. Others may be missed by as much. In cells eight times as large, 20 forms with two electrons trapped beside one H were relaxed again too. Five of the nine whose filled level lay over r²SCAN's conduction edge or within 0.3 eV of it gave them to the band, but none of 11 deeper ones. With their electrons kept, their levels moved by 0.05 eV (root mean square; 3% of r²SCAN's gap). With the hydroxyl, 13 r²SCAN levels differed in VASP by 0.02 eV (2% of the gap), and 11 lay on average 0.57 eV over the RPA's, HSE06's 0.36 over, DD-PBE0's 0.04 under and HISS's 0.06 over (19, 12, 1 and 2% of G₀W₀'s gap). The correction for images puts its whole charge at the H, which by a model of two point charges lowers its level by about 0.02 eV.", "lab_check": "We found no measured thermodynamic level or formation energy of this defect in an amorphous film, so those and their trends with composition are unchecked. r²SCAN and HSE06 make H a shallow donor in crystalline ZnO, In₂O₃ and β-Ga₂O₃, as H or muonium is observed to be, while DD-PBE0 and HISS put its (+1/−1) level 0.3 eV under β-Ga₂O₃'s conduction edge. In dense amorphous InGaZnO₄ each method makes the lowest H⁺ stabler than the lowest H⁻ up to the conduction edge, in all eight cells, and in HSE06 no neutral atom was stable at any of 58 sites, as measured carriers and muons imply. A hydroxyl beside two trapped electrons, which was searched after that check, is stabler than the cell's lowest H⁺ at the edge in one of them in DD-PBE0 and HISS, and in none in r²SCAN or HSE06. With no bar set, H⁻'s filled level there (at the 50 or so sites where it stood out from the valence band) was on average 27% shallower in HSE06 than a measured state that grows with H but may be OH's, and 3 to 6% deeper in HISS and DD-PBE0. Five of hydrogen's harmonic wavenumbers in crystalline ZnO and In₂O₃ were 5.3% from measured ones in r²SCAN (root mean square, with the stretches' anharmonicity taken out), which just misses our bar of 5%. HSE06's gap of amorphous InGaZnO₄ is 21% under measured ones, and DD-PBE0's and HISS's are 8 to 9% over.", "cell": {"atoms": "In60 Zn12 O102", "side_Å": 13.24, "film's_density_g/cm³": 6.63}, "site": "cell 5, site 143, an O that was chosen at random, apart from its cell's others", "cell's_gap_eV": {"r²SCAN": 0.74, "HSE06": 1.79, "DD-PBE0": 2.41, "HISS": 2.68, "HSE06, relaxed": 1.85}, "calculated_static_permittivity_in_the_correction": 15.4, "charges": [{"charge": "+1", "starting_structures": "45, of which 7 went to another place or bonding", "hydrogen_is": "a hydroxyl", "hydrogen": [{"nearest_O_Å": 0.969, "next_O_Å": 2.55, "between_those_O_Å": 2.92, "nearest_O's_metals": "Zn at 2.17 Å (5 O), In at 2.19 Å (5 O), In at 2.34 Å (6 O)", "Bader_charge_e": 0.56}], "from_the_chosen_site_Å": 2.58, "film's_change": {"furthest_move": "Zn by 0.31 Å"}, "atoms_within_3.5_Å_xyz": "H 0.00 0.00 0.00; O 0.84 0.02 0.49; Zn 1.93 -1.41 -0.72; O 0.24 -2.09 -1.43; In 1.40 2.12 0.30; In -0.11 -0.99 2.37; O -0.45 2.55 -0.60; O -2.02 -0.34 1.80; In -1.73 1.51 -1.95; Zn -0.27 -0.93 -3.02; O 0.09 1.01 -3.04; O -0.04 -2.89 1.53; Zn -3.35 -0.60 0.47; O -3.26 1.09 -0.55", "H's_wavenumbers_cm⁻¹": [3714, 864, 665], "formation_energy_eV": {"r²SCAN": -1.28, "HSE06": -1.15, "DD-PBE0": -0.87, "HISS": -0.79, "HSE06, relaxed": -1.1}, "of_which_the_images'_correction_in_r²SCAN_eV": 0.09, "to_add_for_a_free_energy_eV": {"for its H, against 0.05 bar of H₂": {"100 °C": 0.44}}}, {"charge": "0", "searched_without": "any start from the hydroxyl beside trapped electrons, which with one electron may be a form too, and the lowest", "starting_structures": "3, of which 3 gave electrons to the conduction band", "no_form": "r²SCAN found none here, and the hybrids weren't tried."}, {"charge": "−1", "searched_as": "H⁻ on metal", "starting_structures": "45, of which 2 went to another place or bonding and 16 gave electrons to the conduction band", "hydrogen_is": "H on metal", "hydrogen": [{"nearest_O_Å": 2.569, "its_metals": "Zn at 1.69 Å (3 O), In at 1.98 Å (5 O)", "Bader_charge_e": -0.44}], "from_the_chosen_site_Å": 2.52, "film's_change": {"furthest_move": "O by 0.97 Å", "move_over_0.5_Å": "2 O and 1 Zn", "bonds_broken": "1 Zn–O", "bonds_made": "2 In–O"}, "atoms_within_3.5_Å_xyz": "H 0.00 0.00 0.00; Zn -1.39 -0.45 0.85; In -0.63 1.51 -1.11; Zn 0.81 -0.82 -2.17; O -1.11 -0.35 -2.29; O 1.45 -2.03 -0.71; O -2.36 1.17 0.25; O 2.22 0.15 1.49; O 0.67 2.73 0.10; O -0.95 -0.37 2.69; O 1.16 1.12 -2.39; O -1.81 -2.34 0.29; Zn 2.94 -1.14 0.24; In 0.14 -3.26 0.51; In 1.09 -0.78 3.03; In 2.50 2.12 1.05", "H's_wavenumbers_cm⁻¹": [1322, 1093, 706], "highest_filled_Kohn–Sham_level_with_over_8%_on_H,_where_near_or_over_the_valence_edge_eV": {"r²SCAN": -0.34, "HSE06": -1.14, "DD-PBE0": -1.77, "HISS": -1.89, "HSE06, relaxed": -1.26}, "formation_energy_eV": {"r²SCAN": 1.68, "HSE06": 1.54, "DD-PBE0": 1.26, "HISS": 1.1, "HSE06, relaxed": 1.48}, "of_which_the_images'_correction_in_r²SCAN_eV": 0.08, "to_add_for_a_free_energy_eV": {"for its H, against 0.05 bar of H₂": {"100 °C": 0.31}}}, {"charge": "−1", "searched_as": "a hydroxyl beside two trapped electrons", "starting_structures": "95, of which 79 gave electrons to the conduction band, 4 went to another place or bonding and 1 trapped their charge elsewhere in the film", "hydrogen_is": "a hydroxyl", "hydrogen": [{"nearest_O_Å": 1.0, "next_O_Å": 1.56, "between_those_O_Å": 2.55, "nearest_O's_metals": "Zn at 2.01 Å (4 O), In at 2.08 Å (5 O), Zn at 2.30 Å (5 O)", "Bader_charge_e": 0.62}], "trapped_electrons": {"of_the_highest_filled_level": "In with 4 O has 19% (and gains 0.61 e), In with 4 O has 12% (and gains 0.39 e)", "closest_of_those_metals": "In–In at 2.87 Å, against 3.16 in the perfect film"}, "from_the_chosen_site_Å": 2.6, "film's_change": {"furthest_move": "O by 2.77 Å", "move_over_0.5_Å": "3 O and 1 Zn", "bonds_broken": "2 In–O and 1 Zn–O", "bonds_made": "2 In–O and 2 Zn–O"}, "atoms_within_3.5_Å_xyz": "H 0.00 0.00 0.00; O -0.78 -0.16 -0.60; O 1.27 0.01 0.90; Zn 2.10 -1.35 -0.29; Zn -2.44 -0.71 0.39; In 1.59 2.05 0.63; O 0.65 -2.32 -1.22; In 0.21 -0.99 2.53; Zn -0.07 -1.02 -2.61; In -1.70 1.22 -1.86; O -1.83 -0.59 2.17; O 0.21 0.99 -2.96; O -3.26 0.93 -0.34; O 0.18 -2.95 1.73", "H's_wavenumbers_cm⁻¹": [2926, 1128, 983], "trapped_electrons'_Kohn–Sham_level_eV": {"r²SCAN": 0.15, "HSE06": -0.25, "DD-PBE0": -0.83, "HISS": -0.64, "HSE06, relaxed": -0.39}, "formation_energy_eV": {"r²SCAN": 1.38, "HSE06": 1.16, "DD-PBE0": 0.9, "HISS": 0.93, "HSE06, relaxed": 1.12}, "of_which_the_images'_correction_in_r²SCAN_eV": 0.05, "relaxed_at_+1,_in_r²SCAN_at_the_lower_cutoff": {"over_the_form_given_at_+1_eV": 1.6, "film's_furthest_atom_from_its_first_place_Å": 2.74}}], "level_(+1/−1)_from_the_conduction_edge_eV": {"r²SCAN": 1.33, "HSE06": 1.16, "DD-PBE0": 0.89, "HISS": 0.86, "HSE06, relaxed": 1.11}, "that_level_with_each_form_at_−1_eV": {"searched as H⁻ on metal": {"r²SCAN": 1.48, "HSE06": 1.35, "DD-PBE0": 1.07, "HISS": 0.95, "HSE06, relaxed": 1.29}, "searched as a hydroxyl beside two trapped electrons": {"r²SCAN": 1.33, "HSE06": 1.16, "DD-PBE0": 0.89, "HISS": 0.86, "HSE06, relaxed": 1.11}}, "stable_charge_at_the_conduction_edge,_before_any_hop": {"r²SCAN": "+1", "HSE06": "+1", "DD-PBE0": "+1", "HISS": "+1", "HSE06, relaxed": "+1"}, "those_methods_agree_on_it": true, "notes": ["In the second form at −1, in r²SCAN and HSE06, the highest filled level lies over the conduction edge or within 0.3 eV of it, so in a larger cell the band may take its electrons.", "In the second form at −1, a start whose charge was trapped further off, and so doesn't count as this defect's, lay 0.4 eV lower in the search."], "note_on_the_runs": "A run of rough relaxations has up to four, with the time of all and the steps of the longest.", "run_times": ["rough r²SCAN relaxations of a search, in our DFT code, 30 runs (174 to 175 atoms): 60 to 569 s each on 8 vCPUs (AMD EPYC, Intel Xeon).", "relaxations with a learned potential, and not DFT, 2 runs (175 atoms): 8 s each on one shared H100.", "r²SCAN relaxation and single point, in our DFT code, 6 runs (174 to 175 atoms): 167 to 288 s each on 8 vCPUs (AMD EPYC).", "single points in HSE06, DD-PBE0, HISS, with the search for lower states, in our DFT code, 3 runs (174 to 175 atoms): 38 to 54 s each on one H200.", "HSE06 relaxation and single point, in our DFT code, 3 runs (174 to 175 atoms): 20 to 22 s each on one H200.", "r²SCAN force constants by finite differences, in our DFT code, 3 runs (175 atoms): 159 to 801 s each on 8 vCPUs (AMD EPYC, Intel Xeon).", "the molecule H₂ in each method, in our DFT code (2 atoms): 63 s on one H200.", "rough r²SCAN relaxations of a search, in our DFT code, 26 runs (174 to 175 atoms): 179 to 2,922 s each on 4 vCPUs (AMD EPYC, Intel Xeon).", "single points in HSE06, DD-PBE0, HISS, with the search for lower states, in our DFT code (175 atoms): 2,255 s on 16 vCPUs (Intel Xeon).", "HSE06 relaxation and single point, in our DFT code (175 atoms): 1,206 s on 16 vCPUs (Intel Xeon).", "single points in r²SCAN, HSE06, DD-PBE0, HISS, with the search for lower states, in our DFT code (174 atoms): 153 s on one H200.", "single points in HSE06, with the search for lower states, in our DFT code (174 atoms): 43 s on one H200."]}